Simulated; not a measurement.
{"formula": "SrGeTeO6", "space_group": "P312", "property": "electronic permittivity and Born charges", "method": {"name": "HSE06 perturbation theory, with the ions held, on the structure from r²SCAN", "program": "dft", "known_error": "In our tests of HSE06 on 19 crystals without moments, the electronic permittivity was typically 2% from the measured one, and at worst 35% too low."}, "notes": ["The indices and the reflectance, at normal incidence, hold well below the gap and above the vibrations, and the polarisability is by Clausius and Mossotti's relation. A single permittivity is a mean over directions, and the single index and the reflectance follow from the mean electronic permittivity. The principal indices are listed lowest first, and the birefringence is their spread.", "Tensors have x along a and y in the plane of a and b, and a Born tensor is that of the atom at its site's listed position, with a row for each direction of the field.", "The structure's stability wasn't tested in HSE06.", "The values leave out spin–orbit coupling.", "The remaining notes are on the crystal's structure and ground state.", "The gap in r²SCAN is typically 20 to 30% too narrow, by our tests."], "structure": {"cell": {"a": 5.079, "c": 5.44}, "sites": [["Sr", "1a", 0, 0, 0], ["Ge", "1d", "1/3", "2/3", 0.5], ["Te", "1f", "2/3", "1/3", 0.5], ["O", "6l", 0.004, 0.3823, 0.6977]], "relaxed_in": "r²SCAN", "starting_structure": "a measured one from the Crystallography Open Database"}, "values": {"electronic_permittivity": 3.12, "refractive_index": 1.77, "principal_refractive_indices": [1.666, 1.815, 1.815], "birefringence": 0.149, "reflectance_below_the_gap": 0.077, "electronic_polarisability_Å3_per_formula_unit": 12.0, "electronic_permittivity_tensor": [[3.3, 0, 0], [0, 3.3, 0], [0, 0, 2.78]], "born_charges_e": [{"site": "Sr", "mean": 2.67, "tensor": [[2.39, 0, 0], [0, 2.39, 0], [0, 0, 3.21]]}, {"site": "Ge", "mean": 3.76, "tensor": [[4.46, 0, 0], [0, 4.46, 0], [0, 0, 2.34]]}, {"site": "Te", "mean": 4.65, "tensor": [[5.29, 0, 0], [0, 5.29, 0], [0, 0, 3.36]]}, {"site": "O", "mean": -1.84, "tensor": [[-2.25, -0.36, -0.18], [-0.31, -1.79, 0.31], [-0.24, 0.33, -1.48]]}]}, "ground_state": {"method": "r²SCAN", "program": "dft", "energy_above_hull_meV_per_atom": 0, "magnetic_order": "none"}, "run_times": {"this_property": ["HSE06 single point (9 atoms, 3×3×3 k-mesh): 7 s on 16 vCPUs (AMD EPYC).", "HSE06 DFPT permittivity and Born charges with their ground state (9 atoms, 3×3×3 k-mesh, 4×4×4 k-mesh for the field's response in a reduced basis, 3×3×3 k-mesh for the exact exchange in that response): 6.8 min on 16 vCPUs (AMD EPYC).", "Together these used 1.8 vCPU-hours."]}}